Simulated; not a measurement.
{"formula": "Ag6ZrF12", "space_group": "R-3", "property": "magnetic ground state among collinear orders", "method": {"name": "r²SCAN", "program": "dft", "known_error": "On oxides and halides that come out as metals without a U in our tests, it told rightly whether a magnet has a net moment or is an antiferromagnet in 25 of 44, and gave moments to 32 of 38 that have no magnetic order. Its competing phases and elements may have used one too. Put on one zero, their energies agreed within 0.13 meV per atom in nine of ten, but about one magnetic run in fifty ended in another state."}, "notes": ["The moments are spins alone, and a site's is that within a sphere whose radius is about 0.4 of its atom's shortest bond.", "A label such as F1 counts that element's sites, in the structure's order.", "Without a U, r²SCAN can turn an insulating oxide or halide with moments into a metal.", "r²SCAN can give a metal moments that are too large, or that the real one lacks, and can choose the wrong order."], "caution": "Some of these results are doubtful; see the notes after them.", "structure": {"cell": {"a": 10.207, "c": 9.678}, "sites": [["Ag", "18f", 0.037, 0.246, 0.6445], ["Zr", "3a", 0, 0, 0], ["F", "18f", 0.0168, 0.2308, 0.3969], ["F", "18f", 0.0473, 0.182, 0.8832]], "relaxed_in": "r²SCAN", "starting_structure": "a calculated one from the Alexandria database"}, "values": {"magnetic_order": "ferromagnetic", "kind_of_order_is_decided_in_this_method": true, "net_moment_μB_per_formula_unit": 2.0, "magnetisation_T": 0.08, "site_moments_μB": {"Ag": 0.22, "F1": 0.09}, "spin_polarisation_at_fermi_level_percent": -100, "whole_band_gap_of_the_insulating_spin_eV": 2.32, "list_of_orders": [{"order": "parallel spins", "energy_meV_per_magnetic_atom": 0}, {"order": "spins opposed in 2/3 of the Ag–Ag pairs at 3.65 Å and all at 3.77 Å", "energy_meV_per_magnetic_atom": 4.8}, {"order": "spins opposed in 2/3 of the Ag–Ag pairs at 3.65 Å and 2/3 at 3.77 Å", "energy_meV_per_magnetic_atom": 6.0}, {"order": "no moments", "energy_meV_per_magnetic_atom": 22}]}, "ground_state": {"method": "r²SCAN", "program": "dft", "energy_above_hull_meV_per_atom": 31}, "notes_on_the_results": {"notes": ["By their coarse meshes of k-points, the list's energies can be several meV off.", "The polarisation is averaged over about 0.1 eV, and is negative since it favours the minority spin.", "This is the lowest state found from nine collinear starts. The list's distances and energies, per Ag, are from rougher runs with fewer k-points, on the structure relaxed from parallel spins. With the full k-points, and relaxed only where that promised a gain, the best other state lies 4.8 meV per Ag higher.", "The ground state's Fermi level lies about 0.3 eV below a gap of about 1.7 eV, with 2 holes between them for every 19 atoms. It is a half-metal, with its gap in the majority spin."]}}